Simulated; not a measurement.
{"formula": "Sr3Mg2Ag4", "space_group": "C2/m", "property": "relaxed structure and formation energy", "method": {"name": "r²SCAN", "program": "dft", "known_error": "On alloys and other crystals with few anions or none in our tests, it missed measured formation enthalpies by 0.05 eV per atom and volumes by 1.5% on average. Its competing phases and elements may have used any of our builds. Put on one zero, their energies agreed within 0.13 meV per atom in nine of ten, but about one magnetic run in fifty ended in another state."}, "notes": ["A learned potential took the relaxation's first steps, and DFT finished it. No distortion of lower symmetry was looked for, except any that an order of spins or orbitals brings, so the crystal may be unstable against one.", "The hull is built from a list of measured and predicted phases of these elements, in the same method. Most of those were relaxed by a learned potential and then loosely by DFT, which in a few left the potential's cell as it was.", "In our tests the cohesive energies of 22 transition metals missed by 0.4 eV per atom on average, and a compound carries its elements' errors in proportion.", "The states at the Fermi level are averaged over about 0.1 eV.", "A label such as Sr1 counts that element's sites, in the structure's order.", "The formation energy is relative to fcc Sr (ferromagnetic in r²SCAN, unlike the real metal; the moments lower that metal by about 8 meV per Sr atom), hcp Mg and fcc Ag.", "Our list of phases has no other structure of this formula, so none was compared."], "structure": {"cell": {"a": 11.502, "b": 4.684, "c": 9.479, "beta": 99.05}, "sites": [["Sr", "2a", 0, 0, 0], ["Sr", "4i", 0.3756, 0, 0.6176], ["Mg", "4i", 0.3191, 0, 0.2176], ["Ag", "4i", 0.0857, 0, 0.6341], ["Ag", "4i", 0.2685, 0, 0.9174]], "relaxed_in": "r²SCAN", "before_relaxation": {"source": "a calculated one from the Alexandria database", "space_group": "C2/m", "cell": {"a": 11.525, "b": 4.751, "c": 9.479, "beta": 98.88}, "sites": [["Sr", "2a", 0, 0, 0], ["Sr", "4i", 0.3747, 0, 0.6167], ["Mg", "4i", 0.3193, 0, 0.2171], ["Ag", "4i", 0.0846, 0, 0.6368], ["Ag", "4i", 0.2698, 0, 0.9166]]}}, "values": {"formation_energy_eV_per_atom": -0.24, "energy_above_hull_meV_per_atom": 14, "cohesive_energy_eV_per_atom": 2.49, "band_gap_eV": 0.0, "states_at_fermi_level_per_eV_per_atom": 0.54, "unenhanced_sommerfeld_coefficient_mJ_per_K2_per_mol_of_atoms": 1.26, "density_g_per_cm3": 4.89, "volume_Å3_per_atom": 28.02, "magnetic_order": "none", "dimensions_of_bonding": 3, "is_polar": false, "nearest_neighbours_Å": {"Mg–Ag": 2.78, "Sr–Ag": 3.27}, "neighbours": {"Sr1": "8 Ag (2 at 3.30, 4 at 3.54 and 2 at 3.75 Å) and 6 Mg (2 at 3.92 and 4 at 3.93 Å)", "Sr2": "6 Ag at 3.27 to 3.42 Å, 4 Mg (1 at 3.61 and 3 at 3.75 Å) and 3 Sr (1 at 3.89 and 2 at 4.10 Å)", "Mg": "5 Ag (2 at 2.78, 1 at 2.81 and 2 at 2.86 Å) and 7 Sr at 3.61 to 3.93 Å [distorted icosahedron]", "Ag1": "2 Mg at 2.86 Å, 2 Ag at 2.96 and 3.14 Å and 6 Sr at 3.35 to 3.75 Å", "Ag2": "3 Mg (2 at 2.78 and 1 at 2.81 Å), 3 Ag (2 at 2.89 and 1 at 3.14 Å) and 4 Sr (1 at 3.27, 1 at 3.30 and 2 at 3.54 Å)"}, "lowest_mixture_of_other_formulas": [{"formula": "SrAg", "space_group": "Pnma", "share_of_atoms": 0.444, "formation_energy_eV_per_atom": -0.289, "structure_is_from": "the Materials Project"}, {"formula": "SrMg3Ag2", "space_group": "P6/mmm", "share_of_atoms": 0.444, "formation_energy_eV_per_atom": -0.211, "structure_is_from": "Alexandria"}, {"formula": "SrAg2", "space_group": "Imma", "share_of_atoms": 0.111, "formation_energy_eV_per_atom": -0.287, "structure_is_from": "the Materials Project"}], "energy_above_that_mixture_meV_per_atom": 14}, "notes_on_the_results": {"notes": ["The relaxed crystal is itself among the listed phases, one from Alexandria.", "No lower state came from starting with parallel spins."]}, "run_times": {"relaxation_and_ground_state": ["The learned potential PET-MAD, first guess at the structure, which DFT may not use (9 atoms): 13 s on 4 vCPUs (AMD EPYC).", "r²SCAN single point, 2 runs (9 atoms): 12 s (162 k-points, light settings) and 25 s (50 k-points, spin-polarised) on 4 vCPUs (AMD EPYC).", "r²SCAN single point, 3 runs (9 atoms): from 10 s to 12 s (both of those: 162 k-points, spin-polarised, light settings) on 16 vCPUs (AMD EPYC), summing to 33 s.", "r²SCAN relaxation, 2 runs (9 atoms): 15 s (160 k-points, 6 steps) and 23 s (432 k-points, 4 steps) on 16 vCPUs (AMD EPYC).", "r²SCAN single point with band energies (9 atoms, 200 k-points, bands at 241 k-points): 14 s on 16 vCPUs (AMD EPYC).", "Together these used 26 vCPU-minutes."]}}